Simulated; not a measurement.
{"formula": "ZrSiO4", "space_group": "I4_1/amd", "property": "the elastic constants, and the bulk, shear and Young's moduli", "method": {"name": "small strains, starting from the crystal as relaxed in revPBE+D3", "program": "our DFT code", "run_in": "revPBE+D3", "as_run": ["Our DFT code strained the relaxed crystal, in revPBE+D3."], "in_general": "The cell is strained slightly along each independent direction, its atoms are relaxed, and the elastic constants are read from the stresses, in the ground state's own method and magnetic order. The moduli are Hill's means for a dense polycrystal at 0 K. They say how a perfect crystal gives at first, and nothing of when it yields or breaks. Our DFT code, VASP or ABINIT gives the forces and stresses, and our own scripts fit the constants to them. Outside our DFT code they also relax the atoms, and they correct VASP's stress for its cutoff."}, "notes": ["Our DFT code strained the relaxed crystal, in revPBE+D3."], "structure": {"origin_choice": 2, "cell": {"a": 6.627, "c": 6.013}, "sites": [["Zr", "4a", 0, 0.75, 0.125], ["Si", "4b", 0, 0.25, 0.375], ["O", "16h", 0, 0.065, 0.1956]], "relaxed_in": "revPBE+D3", "starting_structure": "a measured one from the Crystallography Open Database"}, "values": {"bulk_modulus_in_GPa": 214, "shear_modulus_in_GPa": 100, "Young's_modulus_in_GPa": 259}, "notes_on_the_results": {"notes": ["Elastic constants in GPa (atoms relaxed under strains of about 1%, x along a and y in the plane of a and b): C₁₁ = 399, C₁₂ = 62.7, C₁₃ = 145, C₃₃ = 440, C₄₄ = 103, C₆₆ = 46.0.", "A polycrystal, by Hill's mean: bulk modulus 214 GPa, shear modulus 100 GPa, Young's modulus 259 GPa, Poisson's ratio 0.30."]}, "run_times": {"this_calculation": ["Our DFT code, revPBE+D3 relaxation in a fixed cell for the elastic constants, 4 runs (12 atoms, 144 k-points): from 10 s (4 steps) to 22 s (7 steps) on 4 vCPUs (Intel Xeon), summing to 61 s."]}}